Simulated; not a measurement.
{"formula": "SrCaLaBiO6", "space_group": "Pc", "property": "surface energy and band edges", "of": {"face": "(0 0 1)", "terminations": ["half a plane of O, with O at 0.11 Å and CaBi at 0.52 Å beneath it as cut", "half a plane of O, with O at 1.47 Å and SrLa at 1.59 Å beneath it as cut"]}, "method": {"name": "r²SCAN on a slab, with HSE06 for the band edges that are marked so", "program": "dft", "known_error": "We haven't tested such a face's values against measurement."}, "notes": ["The surface stress is rough: in our test on one face of a metal, it went from 0.8 to 1.9 N/m with the mesh and the thickness.", "The cut leaves half of one plane on each side, and a face that ends in a whole plane can have very different values.", "The cut breaks 8.5 Sr–O (2.53 to 3.00 Å), 7.0 La–O (2.43 to 3.11 Å), 4.2 Bi–O (2.10 to 2.12 Å) and 4.2 Ca–O (2.32 to 2.33 Å) bonds per nm², for the two new faces together.", "The slab's two sides differ, so its energy and stress are their means, and any pair of numbers is in the order of the terminations.", "The slab is bare and stoichiometric. A learned potential (PET-OMat) chose its cut and starting positions, from which r²SCAN relaxed it, with its middle held. A reconstruction may have been missed.", "The remaining notes are on the crystal's structure and ground state.", "The gap in r²SCAN is typically 20 to 30% too narrow, by our tests."], "caution": "Some of these results are doubtful; see the notes after them.", "values": {"mean_surface_energy_J_per_m2": 1.28, "ionisation_energy_eV": null, "electron_affinity_eV": null, "mean_tensile_surface_stress_averaged_over_directions_N_per_m": -0.1, "outer_atoms_move_out_from_slab_middle_A": [{"O": -0.15}, {"O": -1.29}]}, "structure": {"cell": {"a": 5.848, "b": 6.068, "c": 10.244, "beta": 124.91}, "sites": [["Sr", "2a", 0, 0.2026, 0], ["Ca", "2a", 0.2636, 0.2455, 0.7499], ["La", "2a", 0.5267, 0.3075, 0.497], ["Bi", "2a", 0.7635, 0.2472, 0.2504], ["O", "2a", 0.1213, 0.2057, 0.4868], ["O", "2a", 0.4259, 0.301, 0.013], ["O", "2a", 0.5271, 0.0657, 0.3085], ["O", "2a", 0.632, 0.474, 0.8147], ["O", "2a", 0.8737, 0.0463, 0.6877], ["O", "2a", 0.9993, 0.4439, 0.201]], "relaxed_in": "r²SCAN", "starting_structure": "a calculated one from the Materials Project", "slab": {"atoms": 120, "thickness_A": 25.2, "surface_cell": {"a": 6.07, "b": 11.7, "gamma": 90.0}}}, "ground_state": {"method": "r²SCAN", "program": "dft", "energy_above_hull_meV_per_atom": 0, "magnetic_order": "none"}, "notes_on_the_results": {"notes": ["Once relaxed, the slab seems to have an electric field inside, which tilts its levels from one face to the other. So its levels are unreliable, and aren't given as values.", "Relaxing moves O atoms by up to 1.9 Å, so the values are of a face that has rearranged, and may no longer end as it was cut.", "The slab has next to no gap, because its faces have states of their own or charge passes between them. Moments or a larger reconstruction could open a gap and lower the energy.", "The values leave out spin–orbit coupling, which takes the crystal's gap from 2.92 to 2.95 eV, and can move both band edges.", "Another cut of this face, which the learned potential puts about as low or lower, wasn't calculated to the end or failed a check."]}, "run_times": {"this_property": ["The learned potential PET-OMat, first guess at the structure, which DFT may not use (20 atoms): 9 s on 4 vCPUs (Intel Xeon).", "The learned potential PET-OMat, screening and relaxations of candidate slabs, 4 runs (at most 128 atoms): from 1.9 min (1 face) to 13 min (14 faces) on 16 vCPUs (AMD EPYC), summing to 21 min.", "r²SCAN relaxation in a fixed cell, 9 runs (cell with vacuum): from 18 s (40 atoms, 6 k-points, 6 steps) to 9.5 min (120 atoms, 24 k-points, 9 steps) on 16 vCPUs, summing to 22 min.", "r²SCAN single point, 19 runs: from 13 s (40 atoms, 24 k-points) to 35 min (120 atoms, 45 k-points, cell with vacuum) on 16 vCPUs, summing to 70 min.", "r²SCAN single point, 6 runs: from 22 s (20 atoms, 48 k-points) to 61 s (40 atoms, 6 k-points, cell with vacuum) on 4 vCPUs (AMD EPYC), summing to 3.4 min.", "r²SCAN single point with band energies, 4 runs (cell with vacuum): from 59 s (60 atoms, 12 k-points, bands at 29 k-points) to 9.3 min (120 atoms, 45 k-points, bands at 17 k-points) on 16 vCPUs, summing to 13 min.", "r²SCAN single point with band energies, 2 runs (20 atoms, bands at 1 k-point): 17 s (24 k-points) and 20 s (36 k-points) on 4 vCPUs (AMD EPYC).", "HSE06 single point with band energies (20 atoms, 36 k-points, bands at 6 k-points): 40 s on 16 vCPUs (AMD EPYC 9R45).", "HSE06 single point, 4 runs (cell with vacuum): from 39 s (40 atoms, 4 k-points) to 8.3 min (80 atoms, 8 k-points) on 16 vCPUs (AMD EPYC), summing to 11 min.", "Together these used 37 vCPU-hours.", "These runs were for 5 cuts of its faces together."]}}